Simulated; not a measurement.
{"formula": "SrAu5Si2Bi", "space_group": "P4/mmm", "property": "optical response and colour of a metal", "method": {"name": "r²SCAN", "program": "dft", "known_error": "In our tests on 21 metals, its reflectance near 633 nm missed the measured one by 4 percentage points in the median, but by 19 to 28 in copper, TiN and AuAl₂, and in an earlier test by 38 in VN."}, "notes": ["The spectrum is that of independent particles, without local fields or spin–orbit coupling. The free electrons' damping isn't calculated, but taken as 0.1 eV. The transitions between bands are smeared by 0.1 eV, and their lifetimes, which would smooth peaks and dips, are left out.", "A reflectance is a flat surface's at normal incidence, and the colour is that of its mirror reflection in daylight. They and ε are means over polarisations. The film is free-standing and has that mean ε, and the sunlight is AM1.5G. The sphere is far smaller than the wavelength, and a value for a range is a mean over photon energy.", "r²SCAN puts the filled d bands of Au too high, so any transitions from them begin too low, in a true metal by some tenths of an eV.", "The lowest plasmon is taken as the first energy at which ε₁ rises through zero with an ε₂ under 2, or under 5 if that zero is sharp. The strongest peak of energy loss can lie far higher. Over 8 eV ε₁ often grazes zero, so the plasmon can be many eV wide, and another zero could have counted. Its energy hasn't been tested against measurement."], "structure": {"cell": {"a": 4.622, "c": 10.041}, "sites": [["Sr", "1a", 0, 0, 0], ["Au", "1c", 0.5, 0.5, 0], ["Au", "4i", 0, 0.5, 0.3097], ["Si", "2h", 0.5, 0.5, 0.2352], ["Bi", "1b", 0, 0, 0.5]], "relaxed_in": "r²SCAN", "starting_structure": "a calculated one from the Alexandria database"}, "values": {"unscreened_plasma_energy_of_free_electrons_eV": 4.8, "least_unscreened_plasma_energy_over_polarisations_eV": 4.01, "polarisation_of_plasmon_and_onset": "across c", "lowest_plasmon_eV": 10.99, "interband_onset_eV": null, "reflectance_percent": {"450 nm": 64, "550 nm": 62, "633 nm": 59, "650 nm": 58}, "permittivity_at_633_nm": {"ε1": 0.97, "ε2": 30}, "interband_ε2": {"0.5 eV": 35, "0.75 eV": 25, "1 eV": 13, "1.25 eV": 12, "1.5 eV": 18, "2 eV": 29, "3 eV": 9.9, "5 eV": 5.5}, "colour_CIELAB": {"L*": 83, "a*": -3, "b*": -2, "C*": 3}, "sunlight_absorbed_by_an_opaque_piece_percent": 40, "daylight_through_a_10_nm_film_percent": 17, "width_of_hyperbolic_range_eV": 0.0, "absorption_of_a_small_sphere_in_water_um2_per_um3": {"400 to 700 nm": 15, "700 to 1350 nm": 6.8}, "mean_interband_ε2_from_800_to_2500_nm": 19}, "ground_state": {"method": "r²SCAN", "program": "dft", "energy_above_hull_meV_per_atom": 112, "magnetic_order": "none"}, "notes_on_the_results": {"notes": ["The free electrons' plasma energy is 4.80 eV (5.1 across c and 4.0 along c). The plasmon is given for light polarised across c, where the crystal conducts best. That polarisation's ε₁ first rises through zero at 1.25 eV, but with an ε₂ of 12 that is too damped to count as a plasmon. The lowest zero that is sharp, or has little loss, is the plasmon at 10.99 eV.", "Up to 8 eV, the mean ε₂ of the transitions between bands has a local peak of 30 at 1.9 eV. For light polarised across c, the ε₂ of the transitions between bands is already over 1 at 0.3 eV, the lowest energy that is looked at, so no onset is given. A clear window, in which it stays under 1 just above the plasmon, is looked for only where the plasmon lies under 5 eV.", "At 633 nm, by axis, ε is 4.6 + 26i across c and −6.4 + 36i along c. Depending on the polarisation, it reflects 56% across c and 66% along c, a contrast of 10 points.", "Between 0.5 and 5 eV, a small sphere of it in water absorbs with its most prominent peak at 1.16 eV, where its cross-section for each volume is 10 μm² per μm³ and ε is −4.3 + 11i for the polarisation that absorbs most. By 5 eV that cross-section has risen further, to 86. The sphere's plasmon needs ε₁ near −3.5 and a small ε₂.", "From 1.90 eV to 2.15 eV, ε₁ is negative for one polarisation and positive for another, and that is the widest of several such stretches. But to count as hyperbolic it has to be larger in size than ε₂ in both, and no such range is 0.05 eV wide. Within that stretch it comes nearest at 1.96 eV, where ε is 4.6 + 26i across c and −6.5 + 36i along c."]}, "run_times": {"this_property": ["r²SCAN single point with independent-particle optics (9 atoms, 294 k-points, 147-point k-mesh for the optics, 132 bands, k·p interpolation between the k-points): 88 s on 4 vCPUs (Intel Xeon)."]}}